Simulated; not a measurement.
{"formula": "Sc6Zn2ON", "space_group": "Fm-3m", "property": "electric field gradients and quadrupole couplings", "method": {"name": "r²SCAN", "program": "dft", "known_error": "In our tests on 74 crystals, 83 quadrupole couplings of various elements lay typically 10% from the measured ones, and within 25% four times in five, though small ones can be far off."}, "notes": ["The gradients are for atoms at rest. Vzz is the tensor's principal value of largest size. A coupling is the size of eQVzz/h, for the isotope's tabulated quadrupole moment Q (Stone, IAEA, INDC(NDS)-0833, 2021)."], "values": {"sites": {"Sc": {"Vzz_1e21_V_per_m2": -4.3, "asymmetry": 0.0, "Vzz_axis": "along ⟨100⟩ (along its bonds to N and O)", "isotope": "45Sc", "quadrupole_coupling_size_MHz": 22.9, "highest_NQR_line_MHz": 4.9}, "Zn": {"Vzz_1e21_V_per_m2": 0.0}, "O": {"Vzz_1e21_V_per_m2": 0.0}, "N": {"Vzz_1e21_V_per_m2": 0.0}}}, "structure": {"cell": {"a": 8.732}, "sites": [["Sc", "24e", 0.2518, 0, 0], ["Zn", "8c", 0.25, 0.25, 0.25], ["O", "4a", 0, 0, 0], ["N", "4b", 0.5, 0.5, 0.5]], "relaxed_in": "r²SCAN", "starting_structure": "a calculated one from the Alexandria database"}, "ground_state": {"method": "r²SCAN", "program": "dft", "energy_above_hull_meV_per_atom": 0, "magnetic_order": "none"}, "notes_on_the_results": {"notes": ["Among the atoms of Sc, Vzz lies along 3 different directions."]}, "run_times": {"this_property": ["r²SCAN single point with electric field gradients, 2 runs (10 atoms): 19 s (13×13×13 k-mesh) and 19 s (11×11×11 k-mesh) on 4 vCPUs (AMD EPYC)."]}}